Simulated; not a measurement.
{"formula": "Ta2Cr3Ga", "space_group": "R-3m", "property": "electric field gradients and quadrupole couplings", "method": {"name": "r²SCAN", "program": "dft", "known_error": "In our tests on 74 crystals, 83 quadrupole couplings of various elements lay typically 10% from the measured ones, and within 25% four times in five, though small ones can be far off."}, "notes": ["The gradients are for atoms at rest. Vzz is the tensor's principal value of largest size. A coupling is the size of eQVzz/h, for the isotope's tabulated quadrupole moment Q (Stone, IAEA, INDC(NDS)-0833, 2021).", "Spin–orbit coupling is left out, which can move the gradients at and beside Ta. In our tests it moved some heavy elements' by next to nothing, and Bi's in Bi₂Se₃ by over half.", "The remaining notes are on the crystal's structure and ground state.", "r²SCAN puts the magnetic metals Cr, Fe and Co too low in energy beside many of their compounds, so one that has been made can seem unstable, most of all where that element is among its competing phases."], "caution": "Some of these results are doubtful; see the notes after them.", "values": {"sites": {"Ta": {"Vzz_1e21_V_per_m2": -4.77, "asymmetry": 0.0, "isotope": "181Ta", "quadrupole_coupling_size_MHz": 365, "highest_NQR_line_MHz": 78.3}, "Cr": {"Vzz_1e21_V_per_m2": 4.01, "asymmetry": 0.29, "isotope": "53Cr", "quadrupole_coupling_size_MHz": 14.5, "highest_NQR_line_MHz": 7.37}, "Ga": {"Vzz_1e21_V_per_m2": -5.88, "asymmetry": 0.0, "Vzz_axis": "along c", "isotope": "69Ga", "quadrupole_coupling_size_MHz": 24.3, "highest_NQR_line_MHz": 12.2}}}, "structure": {"cell": {"a": 4.817, "c": 12.466}, "sites": [["Ta", "6c", 0, 0, 0.3779], ["Cr", "9d", 0.5, 0, 0.5], ["Ga", "3a", 0, 0, 0]], "relaxed_in": "r²SCAN", "starting_structure": "a calculated one from the Alexandria database"}, "ground_state": {"method": "r²SCAN", "program": "dft", "energy_above_hull_meV_per_atom": 88, "magnetic_order": "none"}, "notes_on_the_results": {"notes": ["By Löwdin's projections, Ga's p orbital along the axis of Vzz holds 0.92 electrons, and the two across it 0.88 each on average. These counts move charge from anions to cations, so they compare only between sites with like neighbours, and to about 0.03 electron. In our tests an imbalance of under 0.2 electron followed the gradient poorly.", "At Ta and Cr, a coarser mesh of k-points may change the gradient by up to a quarter, or by 0.04 × 10²¹ V/m² where it is small."]}, "run_times": {"this_property": ["r²SCAN single point with electric field gradients (6 atoms, 17×17×17 k-mesh): 13 s on 16 vCPUs (AMD EPYC).", "r²SCAN single point with electric field gradients (6 atoms, 13×13×13 k-mesh): 22 s on 4 vCPUs (AMD EPYC).", "r²SCAN single point (6 atoms, 10×10×10 k-mesh): 14 s on 4 vCPUs (AMD EPYC).", "Together these used 5.9 vCPU-minutes."]}}